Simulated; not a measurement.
{"formula": "YBi(PO4)2", "space_group": "I-4m2", "property": "point defect", "of": {"defect": "V on Y's site"}, "method": {"name": "HSE06 supercell at one k-point, with the atoms held where r²SCAN left them after a search in PBEsol, and corrected for its size", "program": "VASP 6.6.1, with our DFT code for the band gap and the permittivities, and pydefect 0.10.1 for the correction", "known_error": "Twelve levels of V to Ni in five semiconductors, none an oxide or halide, lay 0.2 eV too near the valence band on average and up to 0.75."}, "notes": ["Charges from +2 to −4 were calculated, in a supercell of 72 atoms whose images lie 9.9 Å apart. There, at one mean-value k-point, away from Γ, VASP relaxed 44 defect structures with PBEsol, and then, with r²SCAN, the best at each charge that the defect held. A relaxation stops, often at its first step in the second functional, once it is predicted to gain under 4 meV more in the first or 8 meV in the second, and that gain is counted. One that runs out of steps may have up to 50 meV left. The size correction (after Kumagai and Oba) uses a static permittivity of 13.4 to 16.6 by axis.", "Where V has a partly filled d or f shell, its levels are less sure, since its structures and spins come from semilocal functionals, and a hybrid too can misplace such a shell.", "Only the nearest neighbours are listed, so longer bonds may be left out.", "The remaining notes are on the crystal's structure and ground state.", "With spin–orbit coupling a gap in r²SCAN is usually too narrow, so it needn't be nearer the real one than the gap without."], "caution": "Some of these results are doubtful; see the notes after them.", "values": {"host_band_gap_eV": 6.24, "stable_charges": [1, 0, -1, -4], "further_charges_may_be_stable": true, "transition_levels": [{"charges": "+1/0", "above_valence_band_eV": 0.7, "below_conduction_band_eV": 5.54}, {"charges": "0/-1", "above_valence_band_eV": 2.77, "below_conduction_band_eV": 3.47}, {"charges": "-1/-4", "above_valence_band_eV": 5.62, "below_conduction_band_eV": 0.63}]}, "structure": {"cell": {"a": 7.015, "c": 6.11}, "sites": [["Y", "2a", 0, 0, 0], ["Bi", "2c", 0, 0.5, 0.25], ["P", "2b", 0, 0, 0.5], ["P", "2d", 0, 0.5, 0.75], ["O", "8i", 0.1696, 0, 0.6606], ["O", "8i", 0.3247, 0, 0.0966]], "relaxed_in": "r²SCAN", "starting_structure": "a calculated one, made by putting other elements into a structure from the Materials Project or the Crystallography Open Database and relaxing it with the learned potential PET-OMat"}, "ground_state": {"method": "r²SCAN", "program": "our DFT code", "energy_above_hull_meV_per_atom": 22, "magnetic_order": "none"}, "notes_on_the_results": {"notes": ["VASP then ran HSE06 on seven of the defect's structures and on the perfect cell, with the atoms held. Those are the states that were stable in r²SCAN or might become so, with any other spin that lay lowest in PBEsol but that neither of the two could hold, and the hybrid hasn't tested any other charge. The valence-band top is the perfect cell's highest level, moved by r²SCAN's step from its k-point to the true top, and the gap of 6.2 eV is HSE06's by our DFT code. These values leave out spin–orbit coupling, which narrows the ground state's gap by 1.26 eV.", "As the Fermi level rises through the gap, the defect's charge goes from +1 to 0, then −1, then −4. (+1/0) lies 0.70 eV above the valence-band top and 5.54 eV below the conduction-band bottom. (0/−1) lies 2.77 eV above the valence-band top and 3.47 eV below the conduction-band bottom. (−1/−4) lies 5.62 eV above the valence-band top and 0.63 eV below the conduction-band bottom. It takes more than one electron at once (negative U), and there the charge −2 lies 0.33 eV higher and −3 lies 0.06 eV higher.", "Counting from the valence-band top, the study from r²SCAN's energies, in the same gap, has (+2/+1) at 0.16 eV; (+1/0) at 1.27 eV; (0/−1) at 3.00 eV; (−1/−4) at 5.60 eV.", "At a charge of +1, with one unpaired electron and 85% of the atoms' spin on one V, it has 8 O at 2.09 to 2.28 Å, where Y had 8 O at 2.35 to 2.39 Å. At a charge of 0, with two unpaired electrons and 96% of the atoms' spin on one V, it has 6 O at 2.07 to 2.36 Å, where Y had 8 O at 2.35 to 2.39 Å (of which 2 O are now 2.62 to 2.65 Å away), and lies 0.3 Å off the site. At a charge of −1, with three unpaired electrons and 99% of the atoms' spin on one V, it has 6 O at 2.13 to 2.51 Å, where Y had 8 O at 2.35 to 2.39 Å (of which 2 O are now 2.77 to 2.82 Å away), and lies 0.4 Å off the site. At a charge of −4, with two unpaired electrons and 78% of the atoms' spin on one V, it has 3 O at 2.04 to 2.18 Å, where Y had 8 O at 2.35 to 2.39 Å (of which 5 O are now 2.65 to 3.29 Å away), and lies 1.0 Å off the site, and one O atom has moved 0.8 Å off its site.", "In the study in r²SCAN, the last electron at a charge of −4 is bound hardly more deeply, if at all, than one that traps itself in the perfect crystal, which gains 0.95 eV with its self-interaction avoided. So it may belong or pass to the host, and that charge may not be stable. In such a compound of Bi, HSE06's gap may be too wide as well as too narrow, and the levels' depths err with it.", "The remaining notes are on the crystal's structure and ground state.", "Without spin–orbit coupling, a wide gap in r²SCAN of an oxide of Bi is typically within about 10% of the measured edge of absorption."]}, "run_times": {"this_property": ["Our DFT code, r²SCAN single point (12 atoms, 4×4×4 k-mesh): 8 s on 4 vCPUs (AMD EPYC).", "Our DFT code, HSE06 single point with band energies (12 atoms, 32 k-points, bands at 2 k-points): 12 s on 16 vCPUs (AMD EPYC).", "Our DFT code, r²SCAN single point with band energies (12 atoms, 5×5×5 k-mesh, bands at 4 k-points): 9 s on 4 vCPUs (Intel Xeon).", "Our DFT code, r²SCAN DFPT Γ-point phonons, permittivity and Born charges with their ground state (12 atoms, 4×4×4 k-mesh, further k-points of its own for the field's response): 21 s on 16 vCPUs (AMD EPYC).", "pydefect, finite-size charge corrections, 51 runs: 1 to 3 s each on 4 vCPUs, summing to 97 s.", "Its runs, timed or not, include those on the perfect crystal, and the semilocal search for the defect's structures."]}}